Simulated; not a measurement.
{"formula": "CsIrTeO6", "space_group": "Imma", "property": "magnetic ordering temperature, exchange couplings and magnons", "method": {"name": "r²SCAN linear response, with a classical Monte Carlo", "program": "The DFT code and UppASD 6.0.2"}, "notes": ["These values belong to the calculated collinear order, which may well not be the real one, and another order would have others.", "The spins are turned slightly, with all the electrons free to relax, and the energy is mapped on E = −Σ J e·e over pairs of unit vectors, so a positive J favours parallel spins.", "The model leaves out anisotropy, which can hold a collinear order against a small gain.", "The Curie–Weiss temperature is much rougher than an ordering temperature, and can have the wrong sign where couplings compete.", "A coupling's neighbours are the number of such pairs that an atom of its first site has, on average.", "With the same couplings, quantum spins S would have mean-field and Curie–Weiss temperatures (S + 1)/S times as large as these classical ones.", "The values leave out spin–orbit coupling.", "The remaining notes are on the crystal's structure and ground state.", "The magnetic orders were compared without spin–orbit coupling, which is strong on Ir, and can change which is lowest.", "r²SCAN can choose the wrong magnetic order, or give one to a crystal that really has none."], "caution": "Some of these results are doubtful; see the notes after them.", "values": {"neel_temperature_K": null, "mean_field_temperature_K": null, "curie_weiss_temperature_K": -12, "model_keeps_the_order": false, "magnon_bandwidth_meV": null, "mean_spins_with_what_they_induce_μB": {"Ir": 1.64}, "chief_couplings": [{"pair": "Ir–Ir", "distance_Å": 3.56, "neighbours": 2, "spins": "opposed", "J_meV": 1.84}, {"pair": "Ir–Ir", "distance_Å": 6.24, "neighbours": 4, "spins": "parallel", "J_meV": -1.42}, {"pair": "Ir–Ir", "distance_Å": 7.12, "neighbours": 2, "spins": "parallel", "J_meV": 4.78}, {"pair": "Ir–Ir", "distance_Å": 7.18, "neighbours": 4, "spins": "opposed", "J_meV": -1.71}, {"pair": "Ir–Ir", "distance_Å": 7.18, "neighbours": 4, "spins": "opposed", "J_meV": -0.14}, {"pair": "Ir–Ir", "distance_Å": 9.47, "neighbours": 8, "spins": "parallel", "J_meV": -0.08}, {"pair": "Ir–Ir", "distance_Å": 10.68, "neighbours": 2, "spins": "opposed", "J_meV": -3.13}]}, "structure": {"cell": {"a": 7.121, "b": 7.274, "c": 10.141}, "sites": [["Cs", "4e", 0, 0.25, 0.6238], ["Ir", "4c", 0.25, 0.25, 0.25], ["Te", "4a", 0, 0, 0], ["O", "4e", 0, 0.25, 0.3165], ["O", "4e", 0, 0.25, 0.9309], ["O", "16j", 0.1975, 0.0496, 0.1244]], "relaxed_in": "r²SCAN", "starting_structure": "a calculated one from the Alexandria database"}, "ground_state": {"method": "r²SCAN", "program": "dft", "energy_above_hull_meV_per_atom": null, "magnetic_order": "antiferromagnetic"}, "notes_on_the_results": {"notes": ["With all its spins parallel, the crystal lies 41 meV per spin above this order in r²SCAN, which is far more than in the model. So its spins don't follow the model, and none of these values can be relied on.", "In this calculation it is an insulator, with a gap of 0.19 eV. That is judged on a k-mesh, between whose points so narrow a gap may close.", "All of one atom's couplings add up to: Ir +9.79 meV. In such a sum each counts as positive where it favours this order. The model fades them out between 7 and 14 Å, and each sum is of the faded ones, though the chief couplings are given whole. In the model, parallel spins lie 6.4 meV per spin above this order, with the structure held.", "Cooled in UppASD, the model ends in another collinear order, 7.1 meV per spin below this order. That gain is 59.2% of the cooled state's energy. In that state the Ir–Ir pairs at 3.56 Å that are opposed in this order have a mean cosine of +1.00, and the Ir–Ir pairs at 6.24 Å that are parallel in this order have a mean cosine of −1.00.", "In a classical Monte Carlo (UppASD) the cooled state orders at 72 K, against 93 K in mean field. Since that state isn't the collinear order that was calculated, neither of its temperatures is given as a value. Couplings from small turns may not hold so far from the calculated order, so they suggest only that turning some spins would lower it.", "The response is on a k-mesh of 64 points, with a smearing of 0.05 eV. The DFT code warned that this smearing is too wide for a gap on that mesh, so the couplings may be far from those at 0 K.", "The remaining notes are on the crystal's structure and ground state.", "The energy above the hull isn't given, since it didn't pass our checks.", "The ground state's band gap isn't given, since it didn't pass our checks.", "Without a U, the gap in r²SCAN of a compound with moments on an open d shell can be several times too narrow.", "By the formula's charges, its Ir has four 5d electrons, and in an octahedron spin–orbit coupling usually leaves such an ion with no moment (J = 0). So the real crystal may well have no moments on Ir, and no order of them. In our tests K₂OsBr₆ and Ba₂YIrO₆ kept their moments even with the coupling, though both are really non-magnetic (Warzanowski et al., doi:10.1103/PhysRevB.108.125120, 2023; and Hammerath et al., arXiv:1707.06027, 2017)."]}, "run_times": {"this_property": ["r²SCAN single point (36 atoms, 36 k-points, spin-polarised, light settings): 12 s on 16 vCPUs (Intel Xeon).", "r²SCAN single point with exchange couplings (36 atoms, 64 k-points, spin-polarised): 10 min on 16 vCPUs (Intel Xeon).", "UppASD, classical Heisenberg Monte Carlo temperature scan with the model's ground state (4 spins and 180 couplings per cell, supercells of some thousands of spins): 2.4 min on 2 vCPUs (AMD EPYC).", "Together these used 2.9 vCPU-hours."]}}